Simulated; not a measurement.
{"formula": "CdAs2", "space_group": "I4_122", "property": "point defect", "of": {"defect": "interstitial H"}, "method": {"name": "r²SCAN+rVV10 supercell at one k-point, searched from several starting structures in PBEsol, corrected for its size, and set against HSE06's band edges", "program": "VASP 6.6.1, with our DFT code for the band edges and the permittivity, and pydefect 0.10.1 for the correction", "known_error": "Hydrogen's levels were 0.07 eV from measured ones on average in eight semiconductors; formation energies were 0.5 eV off for Schottky and Frenkel pairs, nearly all in halides, and a like calculation of neutral oxygen vacancies was 0.8 eV off."}, "notes": ["Charges from +1 to −1 were calculated, in a supercell of 48 atoms whose images lie 11.3 Å apart. There, at one mean-value k-point, away from Γ, VASP relaxed ten defect structures with PBEsol, and then, with r²SCAN+rVV10, the best at each charge that the defect held. A relaxation stops, often at its first step in the second functional, once it is predicted to gain under 4 meV more in the first or 8 meV in the second, and that gain is counted. One that runs out of steps may have up to 50 meV left. The size correction (after Kumagai and Oba) uses a static permittivity of 17.2 to 18.6 by axis.", "H₂ is taken as no richer than at 1000 K and 1 bar, and all else is at 0 K.", "Only the nearest neighbours are listed, so longer bonds may be left out."], "caution": "The crystal's structure or ground state is in some doubt; see the notes after the results.", "values": {"host_band_gap_eV": 0.93, "stable_charges": [1, 0], "transition_levels": [{"charges": "+1/0", "above_valence_band_eV": 0.92, "below_conduction_band_eV": 0.01, "kind": "shallow donor"}], "formation_energy_with_fermi_level_at_valence_band_top_eV": {"+1": 0.75, "0": 1.68, "-1": 2.95}, "formation_energy_with_fermi_level_in_mid_gap_eV": 1.22, "growth_for_these_energies": {"favours_the_defect": "most", "chemical_potentials_from_elements_at_0_K_eV": {"H": -0.71}, "in_equilibrium_with": ["H₂ gas at 1000 K and 1 bar"]}}, "structure": {"cell": {"a": 7.981, "c": 4.691}, "sites": [["Cd", "4a", 0, 0, 0], ["As", "8f", 0.4396, 0.25, 0.125]], "relaxed_in": "r²SCAN+rVV10", "starting_structure": "a calculated one from the Materials Project"}, "ground_state": {"method": "r²SCAN+rVV10", "program": "our DFT code", "energy_above_hull_meV_per_atom": 0, "magnetic_order": "none"}, "notes_on_the_results": {"notes": ["Aligned by the mean electrostatic potential, HSE06's valence-band top lies 0.16 eV below r²SCAN+rVV10's, and its conduction-band bottom 0.16 eV above r²SCAN+rVV10's, whose gap is 0.62 eV with the supercell's settings. Unless it is said below, a deep level stays put while those edges move, so its depth changes by that edge's shift.", "The level (+1/0) is shallow: no deeper state of its electron was found by a search that began in PBEsol, and a hydrogen-like model with a calculated band mass of 0.23 free-electron masses binds it by under 0.01 eV. No negative state was found to be stable in the gap (though the crossing (+1/−1) lies only 0.17 eV inside the conduction band).", "At a charge of +1, it has 1 As at 1.55 Å.", "At a charge of −1 it or the atoms near it can rearrange, but the best such structure that was found misses being stable by 0.34 eV where it comes nearest: it has 2 Cd at 1.89 to 1.96 Å.", "The remaining notes are on the crystal's structure and ground state.", "At its size, the gap in r²SCAN+rVV10 is typically 20 to 40% too narrow, by our tests, and can be under half the real one."]}, "run_times": {"this_property": ["Our DFT code, r²SCAN single point, 2 runs (6 atoms): 3 s (81 k-points) and 14 s (256 k-points) on 4 vCPUs (AMD EPYC).", "Our DFT code, r²SCAN single point with band energies, 3 runs (6 atoms): from 12 s (160 k-points, bands at 6 k-points) to 20 s (160 k-points, bands at 84 k-points) on 4 vCPUs (AMD EPYC), summing to 46 s.", "Our DFT code, HSE06 single point with band energies (6 atoms, 6×6×6 k-mesh, bands at 3 k-points): 85 s on 16 vCPUs (AMD EPYC).", "Our DFT code, r²SCAN DFPT Γ-point phonons, permittivity and Born charges with their ground state (6 atoms, 160 k-points, 1,215-point k-mesh for the density and further k-points of its own for the field's response): 59 s on 16 vCPUs (AMD EPYC).", "pydefect, finite-size charge corrections, 10 runs: 2 to 3 s each on 4 vCPUs (Intel Xeon), summing to 21 s.", "Its runs, timed or not, include those on the perfect crystal, and any on an element, but not those behind its hull of competing phases."]}}